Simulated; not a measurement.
{"formula": "BaCaZnTe3", "space_group": "Cmcm", "property": "relaxed structure and formation energy", "method": {"name": "r²SCAN+rVV10", "program": "dft"}, "notes": ["A learned potential took the relaxation's first steps, and DFT finished it. No distortion of lower symmetry was looked for, except any that an order of spins or orbitals brings, so the crystal may be unstable against one.", "The values with spin–orbit coupling rest on a further run, with no atom moved. All the others leave it out.", "The hull is built from a list of measured and predicted phases of these elements, in the same method. Most of those were relaxed by a learned potential and then loosely by DFT, which in a few left the potential's cell as it was.", "A label such as Te1 counts that element's sites, in the structure's order.", "The formation energy is relative to bcc Ba, fcc Ca, hcp Zn and trigonal Te.", "Our list of phases has no other structure of this formula, so none was compared.", "The gap in r²SCAN+rVV10 is typically 20 to 30% too narrow, by our tests.", "With spin–orbit coupling a gap in r²SCAN+rVV10 is usually too narrow, so it needn't be nearer the real one than the gap without."], "values": {"formation_energy_eV_per_atom": -1.506, "energy_above_hull_meV_per_atom": 18, "cohesive_energy_eV_per_atom": 3.78, "band_gap_eV": 1.64, "gap_is_direct": false, "least_direct_gap_eV": 1.88, "density_g_per_cm3": 5.27, "volume_Å3_per_atom": 32.83, "magnetic_order": "none", "formation_energy_with_spin_orbit_eV_per_atom": -1.499, "band_gap_with_spin_orbit_eV": 1.39, "least_direct_gap_with_spin_orbit_eV": 1.73, "dimensions_of_bonding": 3, "is_polar": false, "nearest_neighbours_Å": {"Zn–Te": 2.64, "Ca–Te": 3.11, "Ba–Te": 3.51}, "neighbours": {"Ba": "8 Te (6 at 3.51 and 2 at 4.07 Å) and 2 Zn at 3.89 Å [1 more Te at 4.77 Å]", "Ca": "6 Te (2 at 3.11 and 4 at 3.17 Å) [CaTe₆ octahedron]", "Zn": "4 Te (2 at 2.64 and 2 at 2.76 Å) [ZnTe₄ tetrahedron]", "Te1": "2 Zn at 2.76 Å (109° apart), 2 Ca at 3.11 Å and 2 Ba at 3.51 Å", "Te2": "1 Zn at 2.64 Å, 2 Ca at 3.17 Å and 3 Ba (2 at 3.51 and 1 at 4.07 Å)"}, "shortest_distances_of_other_pairs_Å": {"Ca–Zn": 3.74}, "lowest_mixture_of_other_formulas": [{"formula": "BaTe", "space_group": "Fm-3m", "share_of_atoms": 0.333, "formation_energy_eV_per_atom": -2.114, "structure_is_from": "the Materials Project"}, {"formula": "CaTe", "space_group": "Fm-3m", "share_of_atoms": 0.333, "formation_energy_eV_per_atom": -1.927, "structure_is_from": "the Materials Project"}, {"formula": "ZnTe", "space_group": "F-43m", "share_of_atoms": 0.333, "formation_energy_eV_per_atom": -0.534, "structure_is_from": "the Materials Project"}], "energy_above_that_mixture_meV_per_atom": 18}, "structure": {"cell": {"a": 4.499, "b": 14.931, "c": 11.73}, "sites": [["Ba", "4c", 0, 0.2498, 0.25], ["Ca", "4a", 0, 0, 0], ["Zn", "4c", 0, 0.5374, 0.25], ["Te", "4c", 0, 0.9302, 0.25], ["Te", "8f", 0, 0.36, 0.5671]], "relaxed_in": "r²SCAN+rVV10", "before_relaxation": {"source": "a calculated one from the Open Quantum Materials Database", "space_group": "Cmcm", "cell": {"a": 4.544, "b": 15.105, "c": 11.832}, "sites": [["Ba", "4c", 0, 0.2478, 0.25], ["Ca", "4a", 0, 0, 0], ["Zn", "4c", 0, 0.5359, 0.25], ["Te", "4c", 0, 0.9282, 0.25], ["Te", "8f", 0, 0.3604, 0.5664]]}}, "notes_on_the_results": {"notes": ["Through its 8 Te, Ba shares faces with 2 Ba, edges with 4 Ba, 6 Ca and 3 Zn, and corners with 4 Ca and 4 Zn. Through its 6 Te, Ca shares edges with 6 Ba, 2 Ca and 4 Zn, and corners with 4 Ba and 2 Ca (Ca–Te–Ca 141°). Through its 4 Te, Zn shares edges with 3 Ba and 4 Ca, and corners with 4 Ba and 2 Zn (Zn–Te–Zn 109°).", "No moments survive from a start with parallel spins.", "The band gap is indirect, from Γ to the zone-boundary point k = (0, 1, 0). The least direct gap lies at the zone-boundary point k = (0, 1, 0). Here k is in the reciprocal axes of the conventional cell."], "on_the_method": {"known_error": "On compounds with a large volume per atom in our tests, it missed measured formation enthalpies by 0.06 eV per atom and volumes by 1.7% on average. Its competing phases and elements may have used any of our builds. Put on one zero, their energies agreed within 0.13 meV per atom in nine of ten, but about one magnetic run in fifty ended in another state."}}, "run_times": {"relaxation_and_ground_state": ["The learned potential PET-MAD, first guess at the structure, which DFT may not use (12 atoms): 10 s on 4 vCPUs (AMD EPYC).", "r²SCAN+rVV10 single point, 3 runs (12 atoms): from 11 s (24 k-points) to 29 s (24 k-points, spin-polarised) on 4 vCPUs (AMD EPYC), summing to 59 s.", "r²SCAN+rVV10 relaxation (12 atoms, 24 k-points, 7 steps): 28 s on 4 vCPUs (AMD EPYC).", "r²SCAN+rVV10 single point with band energies (12 atoms, 24 k-points, bands at 49 k-points): 11 s on 16 vCPUs (AMD EPYC).", "r²SCAN+rVV10 single point with band energies (12 atoms, 24 k-points, bands at 8 k-points): 13 s on 4 vCPUs (AMD EPYC).", "r²SCAN+rVV10+SOC single point with band energies, 2 runs (12 atoms, 24 k-points): 18 s (bands at 8 k-points) and 18 s (with a search for the band edges over many further k-points) on 16 vCPUs (AMD EPYC).", "Together these used 20 vCPU-minutes."]}}